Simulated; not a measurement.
{"formula": "Mg3Al2Si3O12", "space_group": "Ia-3d", "property": "the electronic and static permittivities, Born charges and optical vibrations at Γ", "method": {"name": "the dielectric response, starting from the crystal as relaxed in PBE", "program": "our DFT code", "run_in": "PBE", "as_run": ["Our DFT code calculated the response to a field and the vibrations at Γ by perturbation theory in PBE, for the relaxed crystal."], "by_quantity": ["birefringence: PBE, of the electrons alone, at long wavelengths; in size", "refractive index: PBE, of the electrons alone, at long wavelengths"], "in_general": "Perturbation theory gives the electronic permittivity and, except in most magnets, the Born charges. Where it can't take the ground state's functional, another stands in. Harmonic vibrations give the ions' part. Against measurements, r²SCAN's electronic permittivity was typically 5% off (HSE06's 2%), at worst 31% high or 66% low, and the top frequency 3%. Across 120 crystals, r²SCAN's static permittivity was typically 4% off below 20, and 21% above. Our DFT code gives the electrons' response and force constants. A repeat uses VASP. Our own scripts take slopes where runs give only forces or Berry phases, impose symmetry and sum rules, find the modes, and apply Gonze and Lee's formulas."}, "notes": ["Our DFT code calculated the response to a field and the vibrations at Γ by perturbation theory in PBE, for the relaxed crystal."], "values": {"electronic_permittivity": 3.1, "static_permittivity": 15.5, "refractive_index": 1.761, "birefringence": 0, "lowest_optical_vibration_at_Γ_in_cm⁻¹": 101, "highest_vibration_at_Γ_without_the_longitudinal_shift_in_cm⁻¹": 1018, "highest_vibration_at_Γ_with_the_longitudinal_shift_in_cm⁻¹": 1018}, "structure": {"cell": {"a": 11.571}, "sites": [["Mg", "24c", 0.125, 0, 0.25], ["Al", "16a", 0, 0, 0], ["Si", "24d", 0.375, 0, 0.25], ["O", "96h", 0.0327, 0.5502, 0.3466]], "relaxed_in": "PBE", "starting_structure": "a measured one from the Crystallography Open Database"}, "notes_on_the_results": {"notes": ["Electronic permittivity ε∞, with the ions held: 3.10. Well below the gap and above the vibrations, the mean gives a refractive index of 1.761.", "Born charges in e, as means over directions: Mg +2.28 (principal values +1.98, +2.43 and +2.44), Al +3.14 (principal values +2.74, +3.34 and +3.34), Si +3.05, O −1.86 (principal values −2.43, −1.60 and −1.55).", "Static permittivity, with the ions free and the cell held: 15.5. Of the 12.4 that the ions add to the mean, 5.24 comes from the vibration at 111 cm⁻¹ (kinetic energy 77% Mg and 11% O), 2.31 from that at 178 cm⁻¹ (79% Mg and 13% O) and 1.41 from that at 431 cm⁻¹ (59% Al and 36% O). The polar vibrations' mean frequency, weighted by what each adds and taken over inverse squares, is 153 cm⁻¹.", "Optical vibrations at Γ, without the longitudinal shift, run from 101 to 1018 cm⁻¹, and number 237. The lowest one's kinetic energy is 81% Mg and 17% O, and the highest one's 62% O and 37% Si. With the field that a long polar wave brings, the polar vibrations reach 1007 cm⁻¹ at most, so the highest frequency is still the 1018 of one that isn't polar."]}, "run_times": {"this_calculation": ["Our DFT code, PBE DFPT Γ-point phonons, permittivity and Born charges with their ground state (80 atoms, 3×3×3 k-mesh): 14 min on 16 vCPUs (AMD EPYC)."]}}